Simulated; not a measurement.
{"formula": "CoP3", "space_group": "Im-3", "property": "relaxed structure and ground state", "method": {"name": "r²SCAN+D4", "program": "dft", "in_general": "The crystal is relaxed with density functional theory in a plane-wave PAW code, using r²SCAN+D4, with spin. That is r²SCAN, a meta-GGA functional, with the D4 correction for dispersion forces. DFT starts from a learned potential's guess (PET-MAD or PET-OMat) where that lies near the starting structure, and from the starting structure too where the guess goes far. A few collinear magnetic orders are tried wherever a moment survives, and the relaxation keeps the starting symmetry unless such an order lowers it. All this is at 0 K, for perfectly ordered crystals, without zero-point energy, spin–orbit coupling or a Hubbard U. D4 adds an attraction between pairs of atoms, whose strength goes by their elements, their numbers of neighbours and their estimated charges, and a term for triples. For many elements the pairs' strength can change abruptly with the number of neighbours, which put steps of up to 40 meV per atom in the energies of their measured crystals as we scaled the cells. Such steps turned up with Be, Na, Mg, K, Ca, Cr, Mn, Fe, Co, Ni, Rb, Sr, Tc, Ru, Pd, In, Sn, Cs, Ba, Eu, Re, Os, Tl and Pb, though seldom with some of them. Smaller ones, of up to about 7 meV per atom, also turned up with some of the other elements, most often Mo and W.", "caveats": ["r²SCAN puts the magnetic metals Cr, Fe and Co too low in energy beside many of their compounds, so one that has been made can seem unstable, most of all where that element is among its competing phases. In our tests, the formation energies of CoSb, Co₂P, Zr₂Co, HfCo₂, FeGe, FeSi and Cr₃Si lay about 0.1 to 0.2 eV per atom above measured ones, but those of Pt's alloys with Cr or Fe (CrPt₃, FePt, FePt₃ and Fe₃Pt) lay about as far below."]}, "notes": ["r²SCAN puts the magnetic metals Cr, Fe and Co too low in energy beside many of their compounds, so one that has been made can seem unstable, most of all where that element is among its competing phases. In our tests, the formation energies of CoSb, Co₂P, Zr₂Co, HfCo₂, FeGe, FeSi and Cr₃Si lay about 0.1 to 0.2 eV per atom above measured ones, but those of Pt's alloys with Cr or Fe (CrPt₃, FePt, FePt₃ and Fe₃Pt) lay about as far below.", "The dispersion term of r²SCAN+D4 can change abruptly with an atom's number of neighbours. As we scaled measured crystals' cells, this put steps of up to 9 meV per atom in the energies of some with Co. We didn't check this crystal or its elements' references for such a step. One could make its cell and energy wrong."], "values": {"volume_Å3_per_atom": 14.07, "density_g_per_cm3": 4.48, "formation_energy_eV_per_atom": -0.541, "band_gap_eV": 0.0, "magnetic_order": "none"}, "structure": {"cell": {"a": 7.664}, "sites": [["Co", "8c", 0.25, 0.25, 0.25], ["P", "24g", 0, 0.1456, 0.3477]], "relaxed_in": "r²SCAN+D4", "starting_structure": "a measured one from the Crystallography Open Database", "before_relaxation": {"space_group": "Im-3", "cell": {"a": 7.711}, "sites": [["Co", "8c", 0.25, 0.25, 0.25], ["P", "24g", 0, 0.1451, 0.349]]}}, "measured": ["Measured at an unlisted temperature: a = 7.711 Å (Jeitschko et al., Zeitschrift für anorganische und allgemeine Chemie 626, 1112, 2000; COD 1526482). The relaxed volume is 1.8% smaller. In the measured cell, the relaxed fractional coordinates put every atom within 0.02 Å of its measured place."], "notes_on_the_results": {"notes": ["Relaxed CoP₃: space group Im-3, 16 atoms in the primitive cell, 14.07 Å³ per atom, 4.48 g/cm³", "Neighbours: Co has 6 P at 2.21 Å [CoP₆ octahedron, angles 84 to 96°]. P has 2 Co at 2.21 Å and 2 P at 2.23 and 2.33 Å. The shortest Co–Co distance is 3.83 Å.", "Formation energy: −0.541 eV per atom, from ferromagnetic fcc Co (space group Fm-3m; r²SCAN+D4 puts this form 26 meV per atom lower than hcp Co) and black P (space group Cmce; measured enthalpies start from red P or else from white P, which lies higher).", "Magnetism: no moments. No lower state came from starting with parallel spins.", "Band gap (r²SCAN+D4): none, as the valence and conduction bands overlap, by at least 0.06 eV. The density of states at the Fermi level, averaged over about 0.1 eV, is under 0.02 per eV per atom."]}, "run_times": {"this_calculation": ["r²SCAN+D4 single point, 5 runs (16 atoms): from 4 s (6×6×6 k-mesh, light settings) to 20 s (6×6×6 k-mesh, spin-polarised, light settings) on 4 vCPUs (AMD EPYC), summing to 55 s.", "r²SCAN+D4 relaxation (16 atoms, 6×6×6 k-mesh, 4 steps): 7 s on 16 vCPUs (AMD EPYC).", "r²SCAN+D4 single point with band energies, 2 runs (16 atoms, 6×6×6 k-mesh): 5 s (bands at 57 k-points) and 20 s (bands at 213 k-points) on 16 vCPUs.", "r²SCAN+D4 single point with band energies (16 atoms, 6×6×6 k-mesh, bands at 14 k-points): 6 s on 4 vCPUs (AMD EPYC).", "Together these used 13 vCPU-minutes."]}}